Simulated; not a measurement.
{"formula": "FeCu4", "space_group": "R-3m", "property": "altermagnetism and spin splitting", "method": {"name": "r²SCAN", "program": "dft", "known_error": "Its classing of a given order agreed with a second analysis for all 137 antiferromagnets in our tests, so it is as sure as the calculated order and structure."}, "notes": ["These values belong to the calculated collinear order, which may well not be the real one, and another order would have others.", "The remaining notes are on the crystal's structure and ground state.", "r²SCAN puts the magnetic metals Cr, Fe and Co too low in energy beside many of their compounds, so one that has been made can seem unstable, most of all where that element is among its competing phases.", "r²SCAN can give a metal moments that are too large, or that the real one lacks, and can choose the wrong order."], "caution": "The crystal's structure or ground state is in some doubt; see the notes after the results.", "structure": {"cell": {"a": 2.533, "c": 31.297}, "sites": [["Fe", "3a", 0, 0, 0], ["Cu", "6c", 0, 0, 0.1996], ["Cu", "6c", 0, 0, 0.401]], "relaxed_in": "r²SCAN", "starting_structure": "a calculated one from the Materials Project"}, "values": {"is_altermagnet": false, "largest_spin_moment_within_a_sphere_μB": 2.92}, "ground_state": {"method": "r²SCAN", "program": "dft", "energy_above_hull_meV_per_atom": 70, "magnetic_order": "antiferromagnetic", "kind_of_order_is_decided_in_this_method": false}, "notes_on_the_results": {"notes": ["In the calculated order, spins are parallel out to 10.13 Å, and opposed in all of the Fe–Fe pairs at 10.53 Å and in all at 10.83 Å. The real crystal's pattern can be another.", "It isn't an altermagnet, since a translation takes one spin's atoms to the other's, which makes the two spins' bands the same at every k-point. None of the orders that were searched is one.", "The remaining notes are on the crystal's structure and ground state.", "The magnetic order is undecided, since the lowest states are too close to rank with confidence."]}}